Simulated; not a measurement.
{"formula": "KVO2Cl", "space_group": "P2_1/m", "property": "relaxed structure and formation energy", "method": {"name": "r²SCAN+U (U = 1 eV on V)", "program": "dft", "known_error": "On oxides and halides with a U in our tests, it missed measured formation enthalpies by 0.03 eV per atom and volumes by 1% on average. Its competing phases and elements may have used any of our builds. Put on one zero, their energies agreed within 0.13 meV per atom in nine of ten, but about one magnetic run in fifty ended in another state."}, "notes": ["A learned potential took the relaxation's first steps, and DFT finished it. No distortion of lower symmetry was looked for, except any that an order of spins or orbitals brings, so the crystal may be unstable against one.", "The hull is built from a list of measured and predicted phases of these elements, in the same method. Most of those were relaxed by a learned potential and then loosely by DFT, which in a few left the potential's cell as it was.", "The energies of the metals with a U, and of O₂, F₂ and Cl₂, each have a shift that is fitted to measured formation enthalpies.", "A label such as O1 counts that element's sites, in the structure's order.", "The formation energy is relative to bcc K, V's fitted energy, O₂'s fitted energy and Cl₂'s fitted energy.", "Our list of phases has no other structure of this formula, so none was compared.", "In our tests on six oxides and oxyhalides of Ti or V with one d electron, the gap in r²SCAN with a U was 0.1 to 0.7 eV too narrow in three, but about 0.8 too wide in the three whose measured gaps are only 0.1 to 0.2 eV.", "r²SCAN+U can choose the wrong magnetic order, or give one to a crystal that really has none.", "A U can give moments to a compound with one d electron that really has none, as it does the metal SrVO₃, and VO₂, whose ions really pair."], "caution": "Some of these results are doubtful; see the notes after them.", "values": {"formation_energy_eV_per_atom": -2.269, "energy_above_hull_meV_per_atom": 100, "band_gap_eV": 1.95, "gap_is_direct": false, "least_direct_gap_eV": 2.06, "density_g_per_cm3": 2.48, "volume_Å3_per_atom": 21.08, "magnetic_order": "ferromagnetic", "kind_of_order_is_decided_in_this_method": false, "net_moment_μB_per_formula_unit": 1.0, "dimensions_of_bonding": 3, "is_polar": false, "nearest_neighbours_Å": {"V–O": 1.64, "V–Cl": 2.36, "K–O": 2.67}, "neighbours": {"K": "3 O (2 at 2.67 and 1 at 2.81 Å) and 3 Cl (2 at 3.08 and 1 at 3.18 Å) [distorted KO₃Cl₃ trigonal prism]", "V": "4 O (1 at 1.64, 1 at 1.90 and 2 at 1.97 Å) and 1 Cl at 2.36 Å [VO₄Cl square pyramid]", "O1": "1 V at 1.64 Å and 3 K (2 at 2.67 and 1 at 2.81 Å)", "O2": "3 V (1 at 1.90 and 2 at 1.97 Å)", "Cl": "1 V at 2.36 Å and 3 K (2 at 3.08 and 1 at 3.18 Å)"}, "shortest_distances_of_other_pairs_Å": {"V–V": 2.99, "K–V": 3.68, "K–K": 3.76}, "lowest_mixture_of_other_formulas": [{"formula": "VO2", "space_group": "P2_1/c", "share_of_atoms": 0.6, "formation_energy_eV_per_atom": -2.465, "structure_is_from": "our own calculations"}, {"formula": "KCl", "space_group": "Fm-3m", "share_of_atoms": 0.4, "formation_energy_eV_per_atom": -2.226, "structure_is_from": "the Materials Project"}], "energy_above_that_mixture_meV_per_atom": 100}, "structure": {"cell": {"a": 7.282, "b": 3.764, "c": 7.868, "beta": 102.24}, "sites": [["K", "2e", 0.245, 0.25, 0.3819], ["V", "2e", 0.4189, 0.25, 0.856], ["O", "2e", 0.5227, 0.25, 0.6909], ["O", "2e", 0.5909, 0.25, 0.0742], ["Cl", "2e", 0.094, 0.25, 0.733]], "relaxed_in": "r²SCAN+U (U = 1 eV on V)", "before_relaxation": {"source": "a calculated one from the Alexandria database", "space_group": "P2_1/m", "cell": {"a": 7.333, "b": 3.843, "c": 8.068, "beta": 102.7}, "sites": [["K", "2e", 0.2455, 0.25, 0.3831], ["V", "2e", 0.4198, 0.25, 0.8565], ["O", "2e", 0.5276, 0.25, 0.6932], ["O", "2e", 0.5894, 0.25, 0.0765], ["Cl", "2e", 0.0946, 0.25, 0.7311]]}}, "notes_on_the_results": {"notes": ["Through its 4 O and 1 Cl, V shares edges with 2 V, and corners with 2 V (V–O–V 146°). That count leaves out K.", "The magnetic order is undecided, since the lowest states are too close to rank with confidence.", "The gap depends on the order: in r²SCAN+U and on the same k-points, another state, with opposed spins and no net moment, has a gap that is 0.06 eV wider.", "Occupations of the d shells' natural orbitals, out of 1 for each spin, with U = 1 eV on V: V, majority 0.98, 0.36, 0.32, 0.28, 0.26 and minority 0.30, 0.26, 0.23, 0.22, 0.09.", "The electrons with a U may settle in several states, and this is the lowest that a search found in this cell.", "The band gap is indirect, from the zone-boundary point k = (0.5, 0.5, 0) to a point near k = (0.5, 0.3, −0.5). Both edges of the gap belong to the majority spin. The least direct gap within one spin lies at a point near k = (0.48, 0.42, −0.47). Here k is in the reciprocal axes of the conventional cell."]}, "run_times": {"relaxation_and_ground_state": ["The learned potential PET-OMat, first guess at the structure, which DFT may not use (10 atoms): 11 s on 4 vCPUs (AMD EPYC).", "r²SCAN+U single point, 18 runs: from 4 s (10 atoms, 32 k-points, light settings) to 10 s (20 atoms, 18 k-points, spin-polarised, light settings) on 4 vCPUs (AMD EPYC), summing to 2.0 min.", "r²SCAN+U single point, 7 runs (spin-polarised): from 5 s (20 atoms, 18 k-points, light settings) to 39 s (40 atoms, 60 k-points) on 16 vCPUs (AMD EPYC), summing to 88 s.", "r²SCAN+U search for the lowest filling of the orbitals, 2 runs (10 atoms, 12 k-points, spin-polarised, light settings): 4 to 5 s each on 4 vCPUs (AMD EPYC).", "r²SCAN+U relaxation, 3 runs (spin-polarised): from 7 s (10 atoms, 48 k-points, 7 steps) to 20 s (40 atoms, 18 k-points, 4 steps) on 16 vCPUs (AMD EPYC), summing to 39 s.", "r²SCAN+U single point with band energies, 2 runs (10 atoms, 240 k-points, spin-polarised): 8 s (bands at 53 k-points) and 10 s (bands at 114 k-points) on 16 vCPUs (AMD EPYC).", "Together these used 48 vCPU-minutes."]}}